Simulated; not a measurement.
{"formula": "MgNiSb", "space_group": "F-43m", "property": "shifts of the vibrations at Γ with pressure", "method": {"name": "harmonic modes at Γ, from force constants by perturbation theory in r²SCAN, in cells with 2% less and more volume, with the shape and atoms relaxed", "program": "The DFT code, with our own scripts for the modes and their slopes", "known_error": "In our only test on a metal, Sb, the slope was nearly twice the measured one, while in 14 insulators without moments, half of 62 measured slopes, all under 10 cm⁻¹ per GPa, were met within 0.4."}, "notes": ["A Grüneisen parameter is −d ln ν/d ln V, and a slope is that times the frequency over the bulk modulus, both at zero pressure and 0 K.", "In our tests on 20 non-magnetic metals in r²SCAN, 1.5 times the k-points along each axis changed the highest line's Grüneisen parameter by 3% or less in 18, and by 10 and 14% in the other two.", "In our tests, two codes' Grüneisen parameters differed by up to 0.15 for lines above 170 cm⁻¹, and mostly by up to 0.4 for those from 90 to 150, and none under 90 was compared.", "The k-points can move a metal's low modes far: in our tests a denser mesh raised one by half in one metal, and made a large imaginary one real in another.", "The values leave out spin–orbit coupling."], "caution": "Some of these results are doubtful; see the notes after them.", "values": {"highest_mode_slope_cm-1_per_GPa": 5.0, "highest_mode_gruneisen_parameter": 1.82, "least_gruneisen_parameter_of_modes_from_50_cm-1": 1.82, "modes": [{"frequency_cm-1": 176, "symmetry": "T2", "allowed_in": "Raman and infrared", "gruneisen_parameter": 2.21, "slope_cm-1_per_GPa": 4.2, "kinetic_energy_and_motion": "Ni 57%, Sb 38%; stretches Ni–Sb"}, {"frequency_cm-1": 255, "symmetry": "T2", "allowed_in": "Raman and infrared", "gruneisen_parameter": 1.82, "slope_cm-1_per_GPa": 5.0, "kinetic_energy_and_motion": "Mg 83%"}], "bulk_modulus_GPa": 93}, "structure": {"cell": {"a": 6.033}, "sites": [["Mg", "4a", 0, 0, 0], ["Ni", "4c", 0.25, 0.25, 0.25], ["Sb", "4b", 0.5, 0.5, 0.5]], "relaxed_in": "r²SCAN", "starting_structure": "a calculated one from the Materials Project"}, "ground_state": {"method": "r²SCAN", "program": "dft", "energy_above_hull_meV_per_atom": 0, "magnetic_order": "none"}, "notes_on_the_results": {"notes": ["If it's really a metal, free electrons largely hide the infrared lines.", "A separate calculation of its harmonic spectrum, by frozen waves, found no imaginary mode at its own wavevectors."]}, "run_times": {"this_property": ["r²SCAN relaxation in a fixed cell, 3 runs (3 atoms, 16×16×16 k-mesh, 1 step): 11 s each on 4 vCPUs (AMD EPYC), summing to 33 s.", "r²SCAN DFPT Γ-point phonons with their ground state, 3 runs (3 atoms, 16×16×16 k-mesh): 98 s to 1.9 min each on 16 vCPUs (AMD EPYC), summing to 5.5 min.", "Together these used 90 vCPU-minutes."]}}